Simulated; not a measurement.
{"formula": "Ba8Rh2F", "space_group": "C2/m", "property": "electric field gradients and quadrupole couplings", "method": {"name": "r²SCAN+rVV10", "program": "dft", "known_error": "In our tests on 74 crystals, 83 quadrupole couplings of various elements lay typically 10% from the measured ones, and within 25% four times in five, though small ones can be far off."}, "notes": ["The gradients are for atoms at rest. Vzz is the tensor's principal value of largest size. A coupling is the size of eQVzz/h, for the isotope's tabulated quadrupole moment Q (Stone, IAEA, INDC(NDS)-0833, 2021). A site's number counts its element's sites in the structure's order."], "caution": "Some of these results are doubtful; see the notes after them.", "values": {"sites": {"Ba1": {"Vzz_1e21_V_per_m2": -7.77, "asymmetry": 0.47, "Vzz_axis": "towards a neighbouring F", "isotope": "137Ba", "quadrupole_coupling_size_MHz": 44.3, "highest_NQR_line_MHz": 23.0}, "Ba2": {"Vzz_1e21_V_per_m2": 2.18, "asymmetry": 0.55, "Vzz_axis": "towards a neighbouring Rh", "isotope": "137Ba", "quadrupole_coupling_size_MHz": 12.4, "highest_NQR_line_MHz": 6.53}, "Ba3": {"Vzz_1e21_V_per_m2": -3.65, "asymmetry": 0.84, "Vzz_axis": "at 57° to its shortest bond (to Rh)", "isotope": "137Ba", "quadrupole_coupling_size_MHz": 20.8, "highest_NQR_line_MHz": 11.6}, "Rh": {"Vzz_1e21_V_per_m2": -4.51, "asymmetry": 0.87}, "F": {"Vzz_1e21_V_per_m2": 0.49, "asymmetry": 0.93}}}, "structure": {"cell": {"a": 14.64, "b": 9.155, "c": 7.393, "beta": 92.32}, "sites": [["Ba", "4i", 0.118, 0, 0.2753], ["Ba", "4i", 0.3757, 0, 0.6907], ["Ba", "8j", 0.1369, 0.2394, 0.8273], ["Rh", "4i", 0.2624, 0, 0.0002], ["F", "2a", 0, 0, 0]], "relaxed_in": "r²SCAN+rVV10", "starting_structure": "a calculated one from the Alexandria database"}, "ground_state": {"method": "r²SCAN+rVV10", "program": "dft", "energy_above_hull_meV_per_atom": 80, "magnetic_order": "none"}, "notes_on_the_results": {"notes": ["At Ba2, a coarser mesh of k-points changes the gradient by 5%.", "At Rh and F, a coarser mesh of k-points may change the gradient by up to a quarter, or by 0.04 × 10²¹ V/m² where it is small.", "Where the asymmetry is near 1, Vzz's sign and axis say little."]}, "run_times": {"this_property": ["r²SCAN+rVV10 single point with electric field gradients, 2 runs (11 atoms): 25 s (420 k-points) and 25 s (192 k-points) on 16 vCPUs (AMD EPYC)."]}}